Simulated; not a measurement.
{"film": "amorphous Ga–Zn oxide (Ga:Zn = 2:1)", "defect": "one added H", "method": "Plane-wave PAW DFT in VASP 6.6.1, with the potentials In_d, Ga_d_GW, Zn, O and H, at 450 eV, in a periodic amorphous cell of about 72 metal atoms, made self-consistent at the one k-point (¼, ¼, ¼). Each run begins with a rough one in PBEsol, which in a charged cell gives a BRMIX warning, as it starts from neutral atoms. Every run is a single point at a structure that r²SCAN relaxed in our DFT code, in a cell that a learned potential had quenched. A defect's structure is a minimum from a search about one site. It needn't be the lowest there, nor its charge the stable one. The cell has one defect for about 100 O, and a uniform background cancels any charge. Its O are matched to the perfect film's by the least movement, which also names any vacant site, and a distance from the defect is from the nearest of that site and its H. r²SCAN and LAK are meta-GGAs, and HSE06 is a screened hybrid. A shift is a core electron's binding energy, as XPS sees it, less its element's mean in the perfect cell. An initial-state shift has no hole, and is that of the depth of r²SCAN's 1s level, for the metals too. A shift with the hole comes from the cost in total energy of taking an electron from one atom's O 1s, In 3d, Ga 2p or Zn 2p shell and out of the cell, while the valence electrons relax, without spin, and the atoms and the other core electrons are held. That cost less the 1s level's depth is set against its mean over eight O, or two atoms of that metal, drawn at random from the perfect cell, and the difference is added to the initial-state shift. A defect's cell is aligned with the perfect one on the levels of the half of the atoms that lie furthest from the defect. The atoms described are any hydroxyl's O, the nearest metal to any H on metal and, where electrons are trapped, the nearby metal or pair of metals whose spheres gain most s electrons in r²SCAN. Beside an H, those must also match the metals that hold the electrons in our DFT code. If that leaves no O or no metal, the most changed one is added, which is that within 4 Å whose 1s level the defect moves most, up or down. In, Ga and Zn count as bonded to O within 2.65, 2.35 and 2.5 Å, and to H within 2.45, 2.2 and 2.25, and H to O within 1.3.", "film's_making": "The film is modelled by 8 cubic, periodic and stoichiometric cells of 168 atoms, with no surface and no hydrogen of their own. A learned potential cooled each from a melt, at 10 K/ps from 1,900 to 700 K, at no pressure. r²SCAN relaxed the cells to zero pressure, though a cube keeps a shear stress of about 1 GPa, and aged them: it put a vacancy (neutral, and +2) or a proton at each O, or a hydride beside each metal atom, relaxed, undid that and relaxed again, and kept any form that was over 0.04 eV lower with no O–O or metal–metal bond. A wider search can still find lower ones. A sputtered or ALD film isn't made so, and its structure may differ.", "known_errors": "An initial-state shift can have the wrong sign beside a defect: in our first 450 or so defects, r²SCAN's hole added 0.4 to 1.0 eV at a hydroxyl, and took 0.3 to 1.0 eV from a metal with trapped electrons, 0.2 ± 0.1 from a hydride's metal and 0.1 ± 0.2 from an O beside a vacancy. Beside a charged defect that was alone, with no free carriers, the shifts would be roughly 0.2 eV higher for each positive charge and lower for each negative one, which can be 100% of them, and that isn't added. The few drawn atoms leave the zero of the shifts with a hole unsure by about 0.04 eV, or 8% of a shift of 0.5 eV. In five defects' cells, a cutoff of 600 eV or four k-points moved r²SCAN's shifts by at most 0.01 eV, or 2% of their mean size. Between gases, such shifts were within about 5% of those of PySCF with all electrons, though each metal had only two or three gases. No larger cell was tried, and no second code has repeated a film.", "lab_check": "Against hydroxyls' measured O 1s shifts in eight crystalline hydroxides and oxyhydroxides, r²SCAN's were 14% (0.16 eV) off on average, mostly too small, which passes our bar of 25%. LAK's and HSE06's were 12% off. In amorphous InGaZnO₄, ZnGa₂O₄ and ZnAl₂O₄, seven separations of O 1s from a metal's line, less the same in that metal's own oxide, were 92% (0.23 eV) off in r²SCAN, which misses that bar, though the sources themselves scatter by 0.1 to 0.3 eV. The shifts of metal–metal bonds in GaSe and InSe had the right sign and were 33% too small, but are too few for a test. No shift at a vacancy or a hydride was checked.", "series": "XPS shifts: added H atoms in amorphous Ga–Zn oxide (Ga:Zn = 2:1)", "cell": {"name": "cell 7, site 140", "atoms_with_no_defect": "Ga48 Zn24 O96", "side_Å": 12.9, "film's_density_g/cm³": 5.08}, "charge": "−1", "hydrogen_is": "a hydroxyl", "atoms_within_4_Å_of_the_defect_or_described_below,_by_their_numbers_in_this_cell,_xyz_in_Å": "H 168: 0.00 0.00 0.00; O 142: -0.64 -0.72 -0.01; O 137: 1.68 0.96 1.03; Ga 44: 0.18 -2.36 0.42; O 140: -0.45 2.55 -0.37; Zn 54: -1.33 -1.32 -1.89; Ga 18: 0.45 2.34 1.29; Ga 14: -2.31 1.89 -0.32; O 148: -0.88 1.71 2.38; O 144: 2.01 -2.31 -0.29; O 145: -0.10 -0.39 -3.06; Zn 68: 1.82 -0.54 2.48; O 77: 0.73 -2.12 2.19; Ga 17: 2.87 1.32 -0.32; Zn 59: -3.29 -0.32 0.04; O 149: -0.16 -3.03 -1.37; O 127: 2.63 0.57 -2.03; Zn 70: -1.97 0.08 2.84; Ga 25: 1.22 0.84 -3.27; O 89: -1.23 -3.35 1.22; O 113: -3.15 -1.72 -1.34; Ga 45: 0.66 3.50 -1.51; O 101: 2.29 3.12 -0.63; Ga 19: 1.63 -3.07 -1.97", "about_this_form": ["Its H is bonded as at charge +1, and metals nearby trap the two further electrons. Except in Ga-rich films with no In, such forms nearly always lie over their site's form at +1 in HSE06, even with the Fermi level at the conduction edge."], "atoms": [{"line": "O 1s of atom 142", "is": "a hydroxyl's O", "neighbours_(and_how_many_O_each_metal_has)": "Ga at 1.88 Å (5 O), Zn at 2.09 Å (5 O); H at 0.966 Å", "from_the_defect_Å": 0.97, "in_the_perfect_film": "Ga at 1.82 Å (4 O), Zn at 1.97 Å (4 O), Zn at 2.00 Å (5 O)", "moved_from_there_Å": 1.64, "initial-state_shift_in_r²SCAN_eV": 0.18, "of_which_the_change_from_the_perfect_film_eV": 0.71, "shift_with_the_hole_eV": {"r²SCAN": 0.7, "LAK": 0.81, "HSE06": 0.68}}, {"line": "Ga 2p of atom 14", "is": "a metal with a share of the trapped electrons", "neighbours": "O at 1.94, 1.97 and 2.06 Å; nearest metal Zn at 2.44 Å", "from_the_defect_Å": 3.0, "in_the_perfect_film": "O at 1.82, 1.86, 1.88 and 1.92 Å; nearest metal Ga at 3.15 Å", "moved_from_there_Å": 0.28, "s_electrons_gained_in_r²SCAN": 0.19, "initial-state_shift_in_r²SCAN_eV": -0.01, "of_which_the_change_from_the_perfect_film_eV": -0.14, "shift_with_the_hole_eV": {"r²SCAN": -0.47, "LAK": -0.46, "HSE06": -0.54}}, {"line": "Zn 2p of atom 59", "is": "a metal with a share of the trapped electrons", "neighbours": "O at 1.98, 1.99 and 2.14 Å; nearest metal Ga at 2.44 Å", "from_the_defect_Å": 3.31, "in_the_perfect_film": "O at 1.95, 1.97, 1.97 and 2.04 Å; nearest metal Zn at 2.86 Å", "moved_from_there_Å": 0.59, "s_electrons_gained_in_r²SCAN": 0.07, "initial-state_shift_in_r²SCAN_eV": 0.43, "of_which_the_change_from_the_perfect_film_eV": 0.33, "shift_with_the_hole_eV": {"r²SCAN": -0.13, "LAK": -0.17, "HSE06": -0.21}}], "other_atoms_within_4_Å": {"columns": "the atom (and its neighbours), its distance from the defect in Å, its initial-state shift in r²SCAN, and the change in that from the perfect film, in eV", "rows": ["O 137 (Ga2Zn) 2.20 0.51 0.40", "Ga 44 (5 O, was 4 O) 2.40 -0.58 -0.55", "O 140 (Ga3) 2.61 0.52 -0.06", "Zn 54 (5 O) 2.66 -0.11 -0.01", "Ga 18 (4 O) 2.71 0.27 0.20", "O 148 (Ga2Zn2) 3.06 0.05 0.09", "O 144 (Ga3) 3.07 -0.04 -0.35", "O 145 (Ga2Zn) 3.08 -0.08 0.14", "Zn 68 (5 O) 3.12 -0.04 0.09", "O 77 (Ga2Zn2, was GaZn2) 3.14 -0.71 -0.17", "Ga 17 (4 O) 3.17 0.54 0.17", "O 149 (Ga2Zn2) 3.33 -0.44 -0.58", "O 127 (Ga3) 3.37 0.59 -0.03", "Zn 70 (4 O) 3.46 0.50 0.28", "Ga 25 (4 O) 3.59 -0.01 0.05", "O 89 (Ga3) 3.77 -0.41 -0.77", "O 113 (GaZn2) 3.83 -0.30 -0.05", "Ga 45 (4 O) 3.87 0.52 0.08", "O 101 (Ga3) 3.92 0.73 0.09", "Ga 19 (5 O) 4.00 0.12 -0.33"]}, "initial-state_shifts_in_r²SCAN_of_the_cell's_95_O_other_than_a_hydroxyl's": {"mean_change_from_the_perfect_film_of_the_11_within_4_Å_eV": -0.12, "greatest_eV": {"here": 1.28, "at_the_same_sites_in_the_perfect_film": 1.2}, "number_over_+0.8_eV": {"here": 2, "at_the_same_sites_in_the_perfect_film": 4}}, "rough_addition_to_the_shifts_beside_the_defect_if_it_were_alone,_with_no_background_or_free_carriers,_as_a_point_charge_in_the_film's_calculated_static_permittivity_eV": -0.25, "mean_seconds_for_one_hole_on_16_vCPUs,_with_the_last_two_starting_from_r²SCAN's_orbitals": {"the start in PBEsol": 342, "r²SCAN": 418, "LAK": 444, "HSE06": 3291}, "run_times": ["r²SCAN ground state, with core levels and field gradients, in VASP, 2 runs (168 to 169 atoms): 461 to 568 s each on 16 vCPUs (AMD EPYC).", "single points with a core hole in r²SCAN, then LAK, then HSE06, in VASP, 3 runs (169 atoms): 4,163 to 4,890 s each on 16 vCPUs (AMD EPYC, Intel Xeon).", "LAK ground state, with core levels and field gradients, in VASP (169 atoms): 787 s on 16 vCPUs (AMD EPYC).", "HSE06 ground state, with core levels and field gradients, in VASP (169 atoms): 2,454 s on 16 vCPUs (Intel Xeon)."]}